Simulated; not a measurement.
{"formula": "MoNi2", "space_group": "Immm", "property": "surface energy and work function", "of": {"face": "(0 1 1)", "termination": "Ni, with Mo at 1.08 Å beneath it as cut"}, "method": {"name": "r²SCAN on a slab", "program": "our DFT code", "known_error": "In our r²SCAN tests, work functions were 0.2 eV too low on average and up to 0.7 (37 faces of 16 crystals), and five elements' mean surface energies within 21% of measurement; compounds' are untested."}, "notes": ["The slab has no spin, so any moment that Ni would take up at the face is left out.", "The surface stress is rough: in our test on one face of a metal, it went from 0.8 to 1.9 N/m with the mesh and the thickness.", "The slab is bare and stoichiometric. A learned potential (PET-OMat) chose its cut and starting positions, from which r²SCAN relaxed it. A reconstruction may have been missed, and no other thickness was tried."], "structure": {"cell": {"a": 2.597, "b": 3.635, "c": 7.64}, "sites": [["Mo", "2a", 0, 0, 0], ["Ni", "4i", 0, 0, 0.3305]], "relaxed_in": "r²SCAN", "starting_structure": "a calculated one from the Materials Project", "slab": {"atoms": 15, "thickness_A": 16.4, "surface_cell": {"a": 2.6, "b": 4.42, "gamma": 72.9}}}, "values": {"surface_energy_J_per_m2": 3.03, "work_function_eV": 5.06, "tensile_surface_stress_averaged_over_directions_N_per_m": 3.7, "outer_atoms_move_out_from_slab_middle_A": {"Ni": -0.07}}, "ground_state": {"method": "r²SCAN", "program": "our DFT code", "energy_above_hull_meV_per_atom": 6, "magnetic_order": "none"}, "repeats": [{"of": "a slab", "report": ["VASP repeated this slab, with its atoms where our DFT code left them. Its figures, with our DFT code's in brackets, are: surface energy 3.03 J/m² (3.03 J/m²); surface stress 3.6 N/m (3.7 N/m); work function 5.06 eV (5.06 eV).", "Its runs were for 2 slabs together."]}], "notes_on_the_results": {"notes": ["The cut breaks 36.4 Mo–Ni (2.58 Å) and 27.3 Ni–Ni (2.55 to 2.59 Å) bonds per nm², for the two new faces together."]}, "run_times": {"this_property": ["The learned potential PET-OMat, first guess at the structure, which DFT may not use (3 atoms): 6 s on 4 vCPUs (Intel Xeon).", "The learned potential PET-OMat, screening and relaxations of candidate slabs, 3 runs (at most 112 atoms): from 21 s (1 face) to 81 s (13 faces) on 16 vCPUs, summing to 2.1 min.", "Our DFT code, r²SCAN relaxation in a fixed cell (21 atoms, 81 k-points, cell with vacuum, 5 steps): 2.4 min on 4 vCPUs (Intel Xeon Platinum 8488C).", "Our DFT code, r²SCAN relaxation in a fixed cell, 2 runs (cell with vacuum, 4 steps): 9 s (12 atoms, 140 k-points) and 24 s (15 atoms, 196 k-points) on 16 vCPUs (AMD EPYC).", "Our DFT code, r²SCAN single point, 5 runs: from 22 s (3 atoms, 5,239 k-points) to 1.7 min (12 atoms, 315 k-points, cell with vacuum) on 4 vCPUs, summing to 4.7 min.", "Our DFT code, r²SCAN single point (15 atoms, 273 k-points, cell with vacuum): 70 s on 16 vCPUs (Intel Xeon).", "Together these used 90 vCPU-minutes.", "These runs were for 3 cuts of its faces together."]}}